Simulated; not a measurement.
{"material": "amorphous C₆₆H₂₆Si₈ at 2.274 g/cm³", "nominal_atomic_percent": {"C": 66.0, "H": 26.0, "Si": 8.0}, "how_its_cells_were_made": "Learned potentials (NEPs) cooled 6 melts of about 123 atoms (starting temperature 3900 to 4000 K) at 8.8 to 140 K/ps, at the stated density. Of several coolings of each, the amorphous one of lowest energy was annealed by the learned potential PET-MAD. The amorphous ones were 6 from NEP89. VASP, in r²SCAN+rVV10 without spin, then relaxed each glass's atoms at 0 K. Springs hindered gas molecules from forming while it was hot. The density is an input. So fast a quench leaves far more dangling bonds than a real film has, and the composition may really crystallise or unmix.", "cell": "Number 2 of 6. One cell's values scatter about the glass's.", "atoms_in_the_cell": {"C": 81, "H": 32, "Si": 10}, "structure": {"method": "A learned potential's quench, last relaxed in r²SCAN+rVV10 by our DFT code.", "cubic_cell_side_angstrom": 9.793, "positions_angstrom": {"C": [[2.23, 0.64, 6.45], [0.4, 9.33, 2.7], [4.71, 3.82, 6.98], [7.4, 0.31, 0.98], [7.3, 5.39, 3.5], [5.32, 5.09, 7.31], [7.77, 4.86, 8.43], [3.38, 2.04, 0.29], [5.55, 6.86, 2.82], [5.66, 0.25, 5.23], [8.41, 4.97, 9.75], [9.41, 6.78, 5.43], [7.55, 2.72, 4.66], [4.51, 0.29, 6.24], [0.76, 6.93, 2.29], [5.26, 2.56, 6.84], [6.52, 6.65, 3.9], [2.51, 8.61, 1.78], [2.87, 1.81, 6.91], [0.64, 4.72, 6.44], [4.13, 6.04, 7.53], [4.88, 7.98, 2.46], [1.59, 7.97, 5.71], [5.17, 0.46, 3.82], [3.55, 5.92, 8.88], [4.25, 1.61, 6.78], [5.41, 5.5, 2.17], [8.48, 9.44, 0.25], [3.13, 6.31, 2.04], [5.09, 9.43, 2.72], [1.54, 1.0, 1.23], [9.76, 1.1, 7.32], [2.65, 0.12, 1.33], [5.7, 5.22, 9.62], [4.06, 7.42, 5.52], [8.6, 5.67, 7.48], [3.09, 5.43, 6.46], [5.06, 0.44, 1.41], [6.37, 5.37, 1.03], [4.82, 1.91, 3.59], [1.94, 2.15, 0.62], [4.03, 5.24, 1.53], [9.41, 1.99, 2.32], [9.46, 7.46, 9.14], [6.06, 0.01, 0.43], [0.91, 3.43, 6.99], [3.75, 0.75, 0.9], [0.91, 0.23, 6.78], [3.63, 7.67, 1.59], [1.1, 3.32, 0.69], [9.75, 2.52, 7.51], [2.9, 8.38, 5.25], [3.18, 9.64, 5.86], [7.4, 7.77, 4.03], [9.23, 6.63, 2.82], [1.26, 8.28, 2.23], [6.31, 5.09, 8.38], [7.77, 5.33, 1.12], [8.9, 7.45, 4.06], [8.66, 0.12, 4.47], [9.15, 6.85, 7.83], [5.79, 9.31, 9.0], [9.26, 7.78, 6.64], [2.33, 3.09, 6.92], [7.93, 8.56, 6.86], [8.37, 8.14, 0.01], [3.32, 4.03, 6.77], [4.29, 5.36, 0.05], [0.45, 0.78, 2.1], [0.69, 8.65, 6.46], [1.12, 6.67, 5.29], [8.28, 5.72, 2.43], [9.35, 8.94, 3.8], [3.86, 5.93, 5.23], [0.44, 3.26, 2.08], [2.18, 6.43, 8.95], [9.05, 5.33, 6.08], [1.69, 5.98, 2.06], [4.53, 7.41, 7.0], [1.64, 5.61, 6.18], [6.0, 4.6, 3.23]], "H": [[0.47, 8.19, 8.99], [2.03, 7.17, 8.17], [2.85, 8.47, 4.14], [9.6, 4.13, 2.26], [9.41, 0.16, 0.0], [0.55, 2.31, 4.78], [7.4, 9.77, 2.03], [7.3, 8.33, 3.1], [3.67, 4.25, 1.83], [4.5, 2.37, 4.53], [4.01, 2.06, 2.88], [3.53, 2.01, 8.99], [7.48, 7.6, 0.28], [5.46, 1.42, 1.67], [6.68, 8.96, 8.51], [1.24, 3.28, 2.84], [1.46, 5.63, 8.75], [3.3, 5.66, 4.35], [4.86, 7.81, 4.91], [3.33, 6.38, 3.1], [1.48, 4.95, 2.25], [9.49, 4.93, 9.73], [1.65, 4.24, 0.51], [1.95, 6.88, 0.1], [0.33, 3.26, 9.72], [3.06, 9.3, 8.52], [0.06, 6.71, 0.04], [3.93, 7.7, 0.54], [3.99, 2.89, 0.61], [1.42, 6.46, 4.27], [5.62, 7.37, 6.95], [7.27, 7.91, 7.42]], "Si": [[6.39, 2.85, 3.14], [4.36, 9.02, 7.89], [6.7, 1.76, 5.99], [9.07, 1.84, 4.15], [5.65, 5.37, 5.11], [8.03, 0.55, 7.52], [8.17, 2.77, 8.62], [7.73, 4.5, 5.08], [7.22, 9.08, 5.26], [7.82, 2.13, 1.25]]}}, "density": {"method": "It's an input.", "g_per_cm3": 2.27}, "pressure": {"method": "The static pressure at that density, in r²SCAN+rVV10 by our DFT code.", "known_error": "It was within 1.5 GPa of VASP's in 19 films. It depends on the quench, and isn't a prediction of a deposited film's stress.", "caution": "Some of these results are doubtful; see the notes after them.", "gpa": 10.7, "notes_on_the_results": {"caution": ["At this density the quenched network is strongly compressed, so the values below aren't those of a film that is free of stress."]}}, "thermal_conductivity": {"method": "Calculated by the harmonic theory of Allen and Feldman, in r²SCAN+rVV10 without spin, by our plane-wave PAW DFT code. That relaxed the cell's atoms again at its volume, to 0.003 eV/Å, and found its force constants by perturbation theory, at 500 eV and the k-point (¼, ¼, ¼). They were interpolated to 4×4×4 wavevectors. The long-ranged forces of the Born charges are left out in this cell, where the filled and empty levels at that k-point, which may be a defect's, lie within 0.5 eV, and the levels there are smeared by 0.05 eV. A mode's diffusivity sums its couplings to the others by the heat flux, and we gave that sum's delta function a Gaussian's standard deviation of 2.5 meV, which is four spacings of the lower half of the modes. The modes have Bose–Einstein statistics, and the structure is frozen at every temperature. Anharmonicity, the long free paths of sound waves, any electrons' heat and a film's interfaces are left out.", "known_error": "It failed its check, and can read far too low. For 17 films of silicon nitride, silicon and carbon at room temperature, it gave a median 0.7 of the measured value, and 0.4 to 1.0 for eight in ten. It told them apart no better than one constant does. Hydrogenated silicon came out at a third of the measured value, and a bulk diamond-like carbon at under a tenth. Three carbon films read 0.8 to 1.5 at room temperature, and 0.4 to 0.9 at 100 K.", "cautions": ["Some of these results are doubtful; see the notes after them."], "at_300_k_w_per_m_k": 1.15, "along_x_y_and_z_at_300_k_w_per_m_k": [1.31, 1.31, 0.826], "by_temperature_w_per_m_k": {"100 K": 0.387, "150 K": 0.627, "200 K": 0.836, "250 K": 1.01, "300 K": 1.15, "400 K": 1.35, "500 K": 1.49, "600 K": 1.58}, "notes_on_the_results": {"cautions": ["In this cell, some interpolated modes away from Γ are imaginary, and are left out.", "In this cell, halving or doubling the Gaussian changes the value at 100 K by 18%."]}}, "run_times": ["r²SCAN+rVV10 relaxation, perturbation theory and Allen–Feldman sums in our DFT code (123 atoms): 489 s on 16 vCPUs (AMD EPYC)."]}